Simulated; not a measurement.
{"series": "Selective deposition: SiH₃Me [methylsilane], with no inhibitor, on two surfaces. The first is bare Si(100), with buckled dimers (p(2×2)), and the second is each member in turn", "what_changes": "the second surface", "about": "These values are gathered from the members' own records, and the series may have further members that aren't given here. A pair of members is compared in the methods that have both. The methods disagree on it if two put it in opposite orders, each by more than any stated margin, and it's otherwise too close to tell if one is within that margin. Signs are counted likewise. A percentage is null where the mean size is within the margin. Agreement between methods doesn't show that they're right.", "quantities": [{"quantity": "log₁₀ of the precursor's uptake on the first surface over that on the second, at 250 °C", "methods_and_checks": ["Plane-wave PAW DFT, on periodic slabs. Learned potentials quenched any glass and proposed the poses and paths, and r²SCAN+rVV10 refined the lowest, so it gives the structures, bond lengths and charges. The other functionals' energies are single points on those structures, with hybrids only where the slab has a gap. A lower pose or path may exist, and only a few sorts of first reaction were searched. Rates are by transition-state theory, with the precursor at 10 Pa, and some vibrations only estimated. They can't exceed the collisions, so methods that reach that limit agree whatever their barriers. The precursor's uptake is how often an empty site gains it for at least a second. Where the bound molecule stays that long, every collision is assumed to count, less any that a calculated saddle before that state turns back. Otherwise it's the collisions times the chance of its likeliest reaction that leaves its central atom there. It has a range where a product can fall back or carry that atom off, or where the whole molecule, if it ignored its neighbours, would fill most sites but leaves within a second, as the further step that uses that state up takes a second or no time. Where r²SCAN+rVV10 has a by-product leave within that second, its calculated exit is the further step, and gives no range. A method that gives a member such a range has no value for it, so the tallies leave it out, and can overstate the agreement. An H that splits off on a metal is assumed not to return. rev-vdW-DF2 and optB88-vdW are close kin, so their agreement shows little. A star marks what is bound to the surface, and ·H a molecule or ligand that has taken up a hydrogen. This method's transition states missed our check against measurements: r²SCAN+rVV10 put 18 of 19, mostly of small molecules on silicon and metals, lower against the gas than experiments do, and was off by 0.38 eV on average (76% of their mean size, or 3.7 decades in a rate at 250 °C), and rev-vdW-DF2 by 0.30 eV (59%). A second check judged r²SCAN+rVV10's mean errors by pass marks that we fixed beforehand. Its measurements are mostly of small molecules, and its desorptions mostly of weakly bound ones, near 200 K. The 55 free-energy barriers to desorption from metals were 22% off, mostly too high, which passes, but is no better than guessing one value for all (rev-vdW-DF2 was 30% off, mostly too low, and misses). Without Au and Ag r²SCAN+rVV10's error is 32%, which would miss. The 31 on bare oxides and graphite were 18% off, which passes (rev-vdW-DF2 was 29% off, and misses). The 20 prefactors of desorption were 1.5 decades off, mostly too high, which only just passes, but is no better than guessing one value for all. The 16 free-energy barriers to a first reaction on metals were 26% off, mostly too low, which misses (rev-vdW-DF2 was 26% off, mostly too low, and misses). The 14 free-energy barriers to a layer's decomposition on metals were 51% off, mostly too high, which misses, and is no better than guessing one value for all (rev-vdW-DF2 was 50% off, and misses). The worst was four times too high, in a perfect layer that left its fragments no free site, and 3 more layers gave no value. The 10 chances that a precursor reacts at a collision were 4.2 decades off, too high in 8, which misses, and is no better than guessing one value for all (rev-vdW-DF2 was 4.0 decades off, too high in 8, and misses). About half of those references are our estimates from the dose that saturates a face, whereas the calculation is for its best site. The 12 chances that H₂ or CH₄ reacts at a collision with a metal were 1.6 decades off, too high in 12, which passes (rev-vdW-DF2 was 1.0 decades off, too high in 10, and passes). The 43 full layers' densities were 27% off, which misses. On metals the outcome was right for 42 of 43 molecules that react on heating, and 18 of 27 that leave whole, which misses. Another 5 of its slowest cases hadn't ended. No rate was checked for a precursor of Mo, Ru or Hf, on a native oxide, or for any precursor on a layer. Such calculations failed our test of whether they predict a measured selectivity. A kinetic rule, which we fixed beforehand, turned their energies into a call of growth on one surface, on the other, or with no selectivity. It was right for 22 of 50 published cases (44%), where always saying “no selectivity” is right for 25. Of the 25 selective cases it got 6 and had 3 backwards, and it called 9 of the other 25 selective. Where all the functionals agreed it was right for 19 of 38. On 24 further cases it got 11, as does that same guess. This tests the slabs, the energies and that rule together, and says nothing of any one energy's accuracy. The simpler comparisons of rates that are given here weren't tested themselves, and neither they nor the methods' agreement should be read as a forecast of whether or where a film grows. Each surface is one small, ideal patch, which is taken to stay as it is. A rate is that of the most reactive site that was found, however scarce, so a face with few such sites can seem as reactive as one with many. Steps, grain boundaries, dirt, later reactions, the precursor's decomposition in the gas and the growth of nuclei are left out, so a ratio of first steps' rates isn't a film's selectivity."], "members": [{"member": "amorphous Al₂O₃ with 7.2 OH per nm²", "note": "By r²SCAN+rVV10, on bare Si the precursor is taken up by reacting (SiH₃Me → SiH₂Me* + H*), at about 10^3 s⁻¹. On Al₂O₃ the precursor is taken up by reacting (O–H* + SiH₃Me → O–SiH₂Me* + H₂), at about 10^-2 s⁻¹. On Al₂O₃ part of that reaction's way has no calculated top, so the rate may be too high. Its calculated uptake is at least tenfold faster on bare Si by all 4 methods. Its binding on bare Si has these doubts. Scissions were searched for within a row of dimers. One across the trough between two rows is given only if a pose fell that way, and its top might be lower, as one molecule's was by 0.25 eV. Its binding on Al₂O₃ has these doubts. One of the face's protons moved to, or well towards, another atom under the bound molecule. The binding includes that, and no barrier to it was searched for. Its reaction on Al₂O₃ has these doubts. ", "r²SCAN+rVV10": 5.8, "rev-vdW-DF2": 6.3, "optB88-vdW": 5.8, "HSE06-D3(BJ)": 6.3}, {"member": "amorphous HfO₂ with 6.7 OH per nm²", "note": "By r²SCAN+rVV10, on bare Si the precursor is taken up by reacting (SiH₃Me → SiH₂Me* + H*), at about 10^3 s⁻¹. On HfO₂ the precursor is taken up by reacting (O–H* + SiH₃Me → O–SiH₂Me* + H₂), at about 10^0 s⁻¹. Its calculated uptake is at least tenfold faster on bare Si by all 4 methods. Its binding on bare Si has these doubts. Scissions were searched for within a row of dimers. One across the trough between two rows is given only if a pose fell that way, and its top might be lower, as one molecule's was by 0.25 eV.", "r²SCAN+rVV10": 4.0, "rev-vdW-DF2": 3.8, "optB88-vdW": 3.6, "HSE06-D3(BJ)": 5.3}, {"member": "amorphous SiO₂ with 4.1 OH per nm²", "note": "By r²SCAN+rVV10, on bare Si the precursor is taken up by reacting (SiH₃Me → SiH₂Me* + H*), at about 10^3 s⁻¹. On SiO₂ the precursor is taken up by reacting (O–H* + SiH₃Me → O–SiH₂Me* + H₂), at about 10^-9 s⁻¹. Its calculated uptake is at least tenfold faster on bare Si by all 4 methods. Its binding on bare Si has these doubts. Scissions were searched for within a row of dimers. One across the trough between two rows is given only if a pose fell that way, and its top might be lower, as one molecule's was by 0.25 eV.", "r²SCAN+rVV10": 12.3, "rev-vdW-DF2": 11.2, "optB88-vdW": 10.2, "HSE06-D3(BJ)": 13.3}, {"member": "amorphous Si₂N₂O with 1.7 NH₂, 3.4 OH and 3.4 NH per nm²", "note": "By r²SCAN+rVV10, on bare Si the precursor is taken up by reacting (SiH₃Me → SiH₂Me* + H*), at about 10^3 s⁻¹. On Si₂N₂O the precursor is taken up by reacting (O–H* + SiH₃Me → O–SiH₂Me* + H₂), at about 10^-9 s⁻¹. Its calculated uptake is at least tenfold faster on bare Si by all 4 methods. Its binding on bare Si has these doubts. Scissions were searched for within a row of dimers. One across the trough between two rows is given only if a pose fell that way, and its top might be lower, as one molecule's was by 0.25 eV.", "r²SCAN+rVV10": 12.0, "rev-vdW-DF2": 10.9, "optB88-vdW": 10.4, "HSE06-D3(BJ)": 12.0}, {"member": "amorphous Si₃N₄ with 4.3 NH₂ and 4.3 NH per nm²", "note": "By r²SCAN+rVV10, on bare Si the precursor is taken up by reacting (SiH₃Me → SiH₂Me* + H*), at about 10^3 s⁻¹. On Si₃N₄ the precursor is taken up by reacting (N–H* + SiH₃Me → N–SiH₂Me* + H₂), at under 10^-10 s⁻¹. Its calculated uptake is at least tenfold faster on bare Si by all 4 methods. Its binding on bare Si has these doubts. Scissions were searched for within a row of dimers. One across the trough between two rows is given only if a pose fell that way, and its top might be lower, as one molecule's was by 0.25 eV.", "r²SCAN+rVV10": 13.7, "rev-vdW-DF2": 12.8, "optB88-vdW": 12.7, "HSE06-D3(BJ)": 13.3}, {"member": "dried amorphous SiO₂, with strained, exposed Si and 1.4 free OH per nm²", "note": "By r²SCAN+rVV10, on bare Si the precursor is taken up by reacting (SiH₃Me → SiH₂Me* + H*), at about 10^3 s⁻¹. On dried SiO₂ the precursor is taken up by reacting (SiH₃Me → SiH₂Me* + H*, opening one of the face's Si–O bonds), at about 10^1 s⁻¹. Its calculated uptake is at least tenfold faster on bare Si by all 4 methods. It's over 1 s⁻¹ on both by r²SCAN+rVV10, optB88-vdW and HSE06-D3(BJ). Its binding on bare Si has these doubts. Scissions were searched for within a row of dimers. One across the trough between two rows is given only if a pose fell that way, and its top might be lower, as one molecule's was by 0.25 eV.", "r²SCAN+rVV10": 2.8, "rev-vdW-DF2": 2.4, "optB88-vdW": 1.4, "HSE06-D3(BJ)": 2.9}, {"member": "methylated amorphous SiO₂ (a model of SiOCH), with 2.8 Si–CH₃ and 1.4 OH per nm²", "note": "By r²SCAN+rVV10, on bare Si the precursor is taken up by reacting (SiH₃Me → SiH₂Me* + H*), at about 10^3 s⁻¹. On SiOCH the precursor is taken up by reacting (O–H* + SiH₃Me → O–SiH₂Me* + H₂), at under 10^-10 s⁻¹. Its calculated uptake is at least tenfold faster on bare Si by all 4 methods. Its binding on bare Si has these doubts. Scissions were searched for within a row of dimers. One across the trough between two rows is given only if a pose fell that way, and its top might be lower, as one molecule's was by 0.25 eV.", "r²SCAN+rVV10": 14.1, "rev-vdW-DF2": 13.2, "optB88-vdW": 12.3, "HSE06-D3(BJ)": 14.5}], "agreement": {"margin": 1.0, "all methods": {"on_each_member's_sign": {"agree": 7, "disagree": 0}, "on_each_pair's_order": {"agree": 17, "disagree": 0, "too_close_to_tell": 4}}, "rev-vdW-DF2 against r²SCAN+rVV10": {"on_each_member's_sign": {"agree": 7, "disagree": 0}, "on_each_pair's_order": {"agree": 19, "disagree": 0, "too_close_to_tell": 2}, "mean_difference": -0.586, "mean_absolute_difference_as_percent_of_the_mean_size": 7.9, "mean_absolute_difference_in_changes_between_members_as_percent_of_their_mean_size": 11.9}, "optB88-vdW against r²SCAN+rVV10": {"on_each_member's_sign": {"agree": 7, "disagree": 0}, "on_each_pair's_order": {"agree": 19, "disagree": 0, "too_close_to_tell": 2}, "mean_difference": -1.19, "mean_absolute_difference_as_percent_of_the_mean_size": 12.8, "mean_absolute_difference_in_changes_between_members_as_percent_of_their_mean_size": 16.2}, "HSE06-D3(BJ) against r²SCAN+rVV10": {"on_each_member's_sign": {"agree": 7, "disagree": 0}, "on_each_pair's_order": {"agree": 17, "disagree": 0, "too_close_to_tell": 4}, "mean_difference": 0.414, "mean_absolute_difference_as_percent_of_the_mean_size": 5.7, "mean_absolute_difference_in_changes_between_members_as_percent_of_their_mean_size": 12.5}}}, {"quantity": "the precursor's binding energy on the first clean surface less that on the second, in eV, which is negative where the first binds it more strongly", "methods_and_checks": ["Plane-wave PAW DFT, on periodic slabs. Learned potentials quenched any glass and proposed the poses and paths, and r²SCAN+rVV10 refined the lowest, so it gives the structures, bond lengths and charges. The other functionals' energies are single points on those structures, with hybrids only where the slab has a gap. A lower pose or path may exist, and only a few sorts of first reaction were searched. This method's transition states missed our check against measurements: r²SCAN+rVV10 put 18 of 19, mostly of small molecules on silicon and metals, lower against the gas than experiments do, and was off by 0.38 eV on average (76% of their mean size, or 3.7 decades in a rate at 250 °C), and rev-vdW-DF2 by 0.30 eV (59%). A second check judged r²SCAN+rVV10's mean errors by pass marks that we fixed beforehand. Its measurements are mostly of small molecules, and its desorptions mostly of weakly bound ones, near 200 K. The 55 free-energy barriers to desorption from metals were 22% off, mostly too high, which passes, but is no better than guessing one value for all (rev-vdW-DF2 was 30% off, mostly too low, and misses). Without Au and Ag r²SCAN+rVV10's error is 32%, which would miss. The 31 on bare oxides and graphite were 18% off, which passes (rev-vdW-DF2 was 29% off, and misses). The 20 prefactors of desorption were 1.5 decades off, mostly too high, which only just passes, but is no better than guessing one value for all. The 16 free-energy barriers to a first reaction on metals were 26% off, mostly too low, which misses (rev-vdW-DF2 was 26% off, mostly too low, and misses). The 14 free-energy barriers to a layer's decomposition on metals were 51% off, mostly too high, which misses, and is no better than guessing one value for all (rev-vdW-DF2 was 50% off, and misses). The worst was four times too high, in a perfect layer that left its fragments no free site, and 3 more layers gave no value. The 10 chances that a precursor reacts at a collision were 4.2 decades off, too high in 8, which misses, and is no better than guessing one value for all (rev-vdW-DF2 was 4.0 decades off, too high in 8, and misses). About half of those references are our estimates from the dose that saturates a face, whereas the calculation is for its best site. The 12 chances that H₂ or CH₄ reacts at a collision with a metal were 1.6 decades off, too high in 12, which passes (rev-vdW-DF2 was 1.0 decades off, too high in 10, and passes). The 43 full layers' densities were 27% off, which misses. On metals the outcome was right for 42 of 43 molecules that react on heating, and 18 of 27 that leave whole, which misses. Another 5 of its slowest cases hadn't ended. No rate was checked for a precursor of Mo, Ru or Hf, on a native oxide, or for any precursor on a layer. These are calculated steps on ideal slabs, and no forecast of whether or where a film grows, even where the methods agree. A rule that we built on such steps called 22 of 50 published cases of selective deposition rightly (44%), where always saying “no selectivity” gets 25."], "members": [{"member": "amorphous Al₂O₃ with 7.2 OH per nm²", "note": "Its binding on bare Si has these doubts. Scissions were searched for within a row of dimers. One across the trough between two rows is given only if a pose fell that way, and its top might be lower, as one molecule's was by 0.25 eV. Its binding on Al₂O₃ has these doubts. One of the face's protons moved to, or well towards, another atom under the bound molecule. The binding includes that, and no barrier to it was searched for.", "r²SCAN+rVV10": -0.06, "rev-vdW-DF2": -0.1, "optB88-vdW": -0.03, "HSE06-D3(BJ)": -0.1}, {"member": "amorphous HfO₂ with 6.7 OH per nm²", "note": "Its binding on bare Si has these doubts. Scissions were searched for within a row of dimers. One across the trough between two rows is given only if a pose fell that way, and its top might be lower, as one molecule's was by 0.25 eV.", "r²SCAN+rVV10": -0.01, "rev-vdW-DF2": -0.06, "optB88-vdW": 0.03, "HSE06-D3(BJ)": 0.0}, {"member": "amorphous SiO₂ with 4.1 OH per nm²", "note": "Its binding on bare Si has these doubts. Scissions were searched for within a row of dimers. One across the trough between two rows is given only if a pose fell that way, and its top might be lower, as one molecule's was by 0.25 eV.", "r²SCAN+rVV10": -0.12, "rev-vdW-DF2": -0.07, "optB88-vdW": 0.04, "HSE06-D3(BJ)": -0.14}, {"member": "amorphous Si₂N₂O with 1.7 NH₂, 3.4 OH and 3.4 NH per nm²", "note": "Its binding on bare Si has these doubts. Scissions were searched for within a row of dimers. One across the trough between two rows is given only if a pose fell that way, and its top might be lower, as one molecule's was by 0.25 eV.", "r²SCAN+rVV10": -0.21, "rev-vdW-DF2": -0.2, "optB88-vdW": -0.13, "HSE06-D3(BJ)": -0.26}, {"member": "amorphous Si₃N₄ with 4.3 NH₂ and 4.3 NH per nm²", "note": "Its binding on bare Si has these doubts. Scissions were searched for within a row of dimers. One across the trough between two rows is given only if a pose fell that way, and its top might be lower, as one molecule's was by 0.25 eV.", "r²SCAN+rVV10": -0.2, "rev-vdW-DF2": -0.19, "optB88-vdW": -0.13, "HSE06-D3(BJ)": -0.22}, {"member": "dried amorphous SiO₂, with strained, exposed Si and 1.4 free OH per nm²", "note": "Its binding on bare Si has these doubts. Scissions were searched for within a row of dimers. One across the trough between two rows is given only if a pose fell that way, and its top might be lower, as one molecule's was by 0.25 eV.", "r²SCAN+rVV10": -0.2, "rev-vdW-DF2": -0.17, "optB88-vdW": -0.06, "HSE06-D3(BJ)": -0.21}, {"member": "methylated amorphous SiO₂ (a model of SiOCH), with 2.8 Si–CH₃ and 1.4 OH per nm²", "note": "Its binding on bare Si has these doubts. Scissions were searched for within a row of dimers. One across the trough between two rows is given only if a pose fell that way, and its top might be lower, as one molecule's was by 0.25 eV.", "r²SCAN+rVV10": -0.2, "rev-vdW-DF2": -0.13, "optB88-vdW": -0.04, "HSE06-D3(BJ)": -0.21}], "agreement": {"margin": 0.05, "all methods": {"on_each_member's_sign": {"agree": 3, "disagree": 0, "too_close_to_tell": 4}, "on_each_pair's_order": {"agree": 10, "disagree": 1, "too_close_to_tell": 10}}, "rev-vdW-DF2 against r²SCAN+rVV10": {"on_each_member's_sign": {"agree": 6, "disagree": 0, "too_close_to_tell": 1}, "on_each_pair's_order": {"agree": 11, "disagree": 0, "too_close_to_tell": 10}, "mean_difference": 0.0114, "mean_absolute_difference_as_percent_of_the_mean_size": 26.0, "mean_absolute_difference_in_changes_between_members_as_percent_of_their_mean_size": 58.3}, "optB88-vdW against r²SCAN+rVV10": {"on_each_member's_sign": {"agree": 3, "disagree": 0, "too_close_to_tell": 4}, "on_each_pair's_order": {"agree": 10, "disagree": 1, "too_close_to_tell": 10}, "mean_difference": 0.0971, "mean_absolute_difference_as_percent_of_the_mean_size": 68.0, "mean_absolute_difference_in_changes_between_members_as_percent_of_their_mean_size": 72.9}, "HSE06-D3(BJ) against r²SCAN+rVV10": {"on_each_member's_sign": {"agree": 6, "disagree": 0, "too_close_to_tell": 1}, "on_each_pair's_order": {"agree": 13, "disagree": 0, "too_close_to_tell": 8}, "mean_difference": -0.02, "mean_absolute_difference_as_percent_of_the_mean_size": 16.0, "mean_absolute_difference_in_changes_between_members_as_percent_of_their_mean_size": 26.0}}}]}